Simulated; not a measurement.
{"formula": "C18H24I2", "space_group": "P-1", "property": "spin–orbit splittings at the band edges", "method": {"name": "r²SCAN with spin–orbit coupling", "program": "dft", "known_error": "In our tests on 11 semiconductors with no atom heavier than tellurium, r²SCAN's split-off energies were typically 5% under the measured ones (in Carrier and Wei, arXiv:cond-mat/0403409), while its gaps are usually too narrow, and its spin splittings have had only one test against measurement (Sakano et al., arXiv:1205.3005)."}, "notes": ["The bands, and so the gap, were made self-consistent with spin–orbit coupling, with no atom moved.", "The crystal has an inversion, which with time reversal keeps every level twofold, so no band's spins are split.", "Coordinates of k are in the reciprocal axes of the conventional cell.", "The remaining notes are on the crystal's structure and ground state.", "In a crystal of molecules, the gap in r²SCAN+rVV10 was typically 35 to 45% narrower than by G₀W₀ in our tests.", "With spin–orbit coupling a gap in r²SCAN+rVV10 is usually too narrow, so it needn't be nearer the real one than the gap without."], "structure": {"cell": {"a": 6.82, "b": 6.919, "c": 8.881, "alpha": 68.39, "beta": 75.41, "gamma": 79.01}, "sites": [["C", "2i", 0.0435, 0.3948, 0.2324], ["C", "2i", 0.0542, 0.2687, 0.4128], ["C", "2i", 0.09, 0.2895, 0.688], ["C", "2i", 0.0915, 0.4073, 0.5021], ["C", "2i", 0.1082, 0.8059, 0.2197], ["C", "2i", 0.1309, 0.4268, 0.7746], ["C", "2i", 0.244, 0.4868, 0.1406], ["C", "2i", 0.2825, 0.6271, 0.2262], ["C", "2i", 0.293, 0.5004, 0.4065], ["H", "2i", 0.0104, 0.2919, 0.1753], ["H", "2i", 0.0852, 0.8064, 0.5264], ["H", "2i", 0.0986, 0.8939, 0.0908], ["H", "2i", 0.1392, 0.9141, 0.2723], ["H", "2i", 0.1365, 0.3325, 0.9033], ["H", "2i", 0.1805, 0.1435, 0.4181], ["H", "2i", 0.2374, 0.5775, 0.0112], ["H", "2i", 0.2773, 0.49, 0.7181], ["H", "2i", 0.3337, 0.5991, 0.4629], ["H", "2i", 0.3696, 0.3613, 0.1409], ["H", "2i", 0.4143, 0.3703, 0.4117], ["H", "2i", 0.4253, 0.6966, 0.163], ["I", "2i", 0.3405, 0.0205, 0.7223]], "relaxed_in": "r²SCAN+rVV10", "starting_structure": "a measured one from the Crystallography Open Database"}, "values": {"r²SCAN_gap_without_the_coupling_eV": 3.47, "r²SCAN_gap_with_the_coupling_eV": 3.36, "valence_top_at": "zone-boundary point k = (0.5, 0, 0)", "conduction_bottom_at": "zone-boundary point k = (0, 0, 0.5)", "valence_spin_splitting_meV": 0, "valence_spin_splitting_coefficient_α_eV_Å": 0, "conduction_spin_splitting_meV": 0, "conduction_spin_splitting_coefficient_α_eV_Å": 0}, "ground_state": {"method": "r²SCAN+rVV10", "program": "dft", "energy_above_hull_meV_per_atom": 66, "magnetic_order": "none"}, "notes_on_the_results": {"notes": ["Without the coupling, neither edge is a threefold level that lies clear of the other bands, so no split-off energy is given."]}, "run_times": {"this_property": ["r²SCAN single point, 2 runs (44 atoms): 8 s (36 k-points) and 12 s (120 k-points) on 16 vCPUs (AMD EPYC).", "r²SCAN single point with band energies, 3 runs (44 atoms, 36 k-points): from 9 s (bands at 52 k-points) to 18 s (bands at 105 k-points) on 16 vCPUs, summing to 40 s.", "r²SCAN+SOC single point with band energies (44 atoms, 36 k-points, with a search for the band edges over many further k-points): 23 s on 16 vCPUs (AMD EPYC).", "Together these used 22 vCPU-minutes."]}}